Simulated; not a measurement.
{"film": "amorphous HfAl₂O₅", "guest": "Cs", "method": "Plane-wave PAW DFT in our DFT code, at Γ, in fixed periodic cells with one added atom of the guest. Many starts were proposed by a learned potential, and r²SCAN found every structure here, with a cutoff of 330 eV, coarse grids and a held total spin. Energies are single points at those structures, with a free spin and the program's search for lower electronic states, in r²SCAN, r²SCAN+rVV10 and PBEsol at 570 eV, and in HSE06 and DD-PBE0 at 510 eV. (The cutoffs are smooth, and the program's warnings quote their upper ends, 10% higher.) Another method may prefer another site, spin or path than r²SCAN's. DD-PBE0 is PBE0 with 1/ε∞ of exact exchange, here 0.3. A full shell with a wide gap was tested for a magnetic state only in r²SCAN. There is no spin–orbit coupling, and no thermal or zero-point term. A cell's highest filled and lowest empty Kohn–Sham levels are given where they lie at the guest, shifted for its images, which can put them outside the gap.", "cells": "The film is modelled by 6 periodic cells, with no surface, which were chosen from 8 for a low energy and a wide gap. First the learned potential PET-MAD-S 1.6 quenched them from the melt at a median rate of about 70 K/ps, with springs to keep hot anions from pairing. r²SCAN, in an earlier build of our DFT code, then aged each by keeping whichever of over 100 local disturbances lowered it, and r²SCAN+rVV10 relaxed it to zero stress. This record uses 2 of them.", "check_against_measurements": "We found no measured energy of solution or charge level to check these against. Ten ions' bonds in silica, two silicate glasses and As₂Se₃ were a mean of 3.7% from those in X-ray absorption, and mostly too long, which missed our mark of 3%. The measured ions have compensating charges nearby, which these lack, and six are in a glass of another composition.", "known_errors": "Cells scatter by a median 0.14 eV, and in 10 trials another seed's first search moved the stablest energy by a mean of 0.15 eV (each about 6% of a typical one), and at worst by 0.65 eV. In cells four times as large, 9 energies at charge +1 moved by a mean of 0.02 eV (about 1%), 16 at +2 by 0.10 eV (2%), and 10 at higher charges by 0.25 eV (5%), and at worst by 0.53 eV. About a tenth of charged sites have a potential that is centred away from the guest, and can be further off. VASP's r²SCAN, at the same structures, differed from 21 energies of solution by a mean of 0.04 eV (1.5%). A search twice as hard found a site over 0.1 eV lower for 16 of 81 charges, and ended that much higher for 3. Real films have rarer and deeper sites, and other defects, than a few small cells do, and their density may differ.", "film_alone": {"atoms_in_a_cell": {"Al": 28, "Hf": 14, "O": 70}, "density_g_per_cm3": 5.83, "r²SCAN_permittivity_at_Γ_as_a_median_of_three_cells": {"static": 13.56, "optical": 3.38}, "gap_at_Γ_eV": {"r²SCAN": 4.77, "r²SCAN+rVV10": 4.72, "PBEsol": 4.12, "HSE06": 5.89, "DD-PBE0": 7.15}}, "definitions": "An energy of solution is that of moving one atom from its own crystal (bcc Cs, relaxed in each semilocal method on a dense mesh), or from the vacuum, to the lowest site found in a cell. Any electrons go to or from the middle of that method's gap. A real contact sets another Fermi level, and each eV higher adds the charge × 1 eV, so a negative energy needn't mean that the metal dissolves. A charge is the whole cell's, and needn't be the guest's oxidation state. Its images are corrected by Kumagai and Oba's scheme. Charges from 0 to +1 were tried. A learned potential relaxed over 100 starts in a cell, in its voids and its bonds, and at each charge r²SCAN relaxed the lowest few and some others. The guest replaces no atom, so a slow reaction with the film could end lower. A charge has values only if r²SCAN leaves no loose electron, hole or spin in the film in at least half of the cells, though the film's own bonds may take up or give a pair of electrons. A level under 0 or over the gap lies in a band. Two of the film's atoms count as bonded up to 0.33 Å over their covalent radii's sum, unless both are Si, Ge, B or P and they share two or more N, O or C neighbours. A bond is listed as broken or made only if their distance also changes by over 0.5 Å, and a metal's contacts with metals, Si or Ge aren't listed.", "stablest_charge_at_mid-gap": {"r²SCAN": "+1", "r²SCAN+rVV10": "+1", "PBEsol": "+1", "HSE06": "+1", "DD-PBE0": "+1"}, "its_mean_energy_of_solution_eV": {"from_its_crystal": {"r²SCAN": 0.24, "r²SCAN+rVV10": -0.23, "PBEsol": -0.09}, "from_the_free_atom": {"r²SCAN": -0.43, "r²SCAN+rVV10": -1.0, "PBEsol": -0.86, "HSE06": -0.39, "DD-PBE0": -0.57}}, "references'_moments_μB": {"the_free_atom": 1.0}, "methods_agree_on": {"the_sign_from_its_crystal": false, "the_sign_from_the_free_atom": true}, "by_charge": {"+1": {"mean_from_its_crystal_eV": {"r²SCAN": 0.24, "r²SCAN+rVV10": -0.23, "PBEsol": -0.09}, "mean_from_the_free_atom_eV": {"r²SCAN": -0.43, "r²SCAN+rVV10": -1.0, "PBEsol": -0.86, "HSE06": -0.39, "DD-PBE0": -0.57}, "r²SCAN_lowest_sites": {"cell 1": {"from_its_crystal_eV": 0.35, "charge_correction_in_that_eV": 0.16, "film's_bonds_changed": {"broken": {"Al–O": 8, "Hf–O": 4}, "made": {"Al–O": 6, "Hf–O": 3}}, "neighbours_Å": "O 2.63, O 2.66, O 2.67, O 2.73, O 2.83, O 2.84, Al 2.92, Al 2.93, O 2.97, O 2.98, O 3.32, O 3.48", "guest's_Bader_charge_e": 0.8, "cell's_moment_μB": 0, "highest_filled_level": {"over_the_film's_valence_edge_eV": -0.05, "share_on_the_guest": 0.07}, "atoms_within_3.6_Å_of_the_guest_xyz": "O 1.53 0.92 -1.93; O 2.46 -0.82 0.60; O -2.53 -0.64 -0.60; O -1.86 0.52 1.92; O 0.34 -1.33 2.47; O -1.86 2.15 0.12; Al 2.81 0.38 -0.69; Al -1.80 -2.27 -0.47; O 2.23 1.95 0.09; O -0.03 -2.97 -0.31; Al -3.07 0.69 0.60; Al -1.42 2.31 1.87; Al 1.37 2.68 -1.35; O 0.33 2.61 2.03; O -1.80 -2.36 1.53; Al -1.62 -0.94 2.81; O 1.24 -1.80 -2.71; Al 1.21 -0.13 -3.27; O -1.36 -2.23 -2.33"}, "cell 2": {"from_its_crystal_eV": 0.14, "charge_correction_in_that_eV": 0.19, "film's_bonds_changed": {"broken": {"Al–O": 2, "Hf–O": 9}, "made": {"Al–O": 4, "Hf–O": 6}}, "neighbours_Å": "O 2.68, O 2.77, O 2.78, O 2.80, O 2.82, O 2.87, O 2.88, O 2.99, O 3.07, O 3.12, Hf 3.15", "guest's_Bader_charge_e": 0.81, "cell's_moment_μB": 0, "highest_filled_level": {"over_the_film's_valence_edge_eV": -0.26, "share_on_the_guest": 0.03}, "atoms_within_3.6_Å_of_the_guest_xyz": "O -1.57 -0.35 2.14; O -2.35 1.25 -0.78; O 1.96 1.55 1.20; O -0.79 2.38 1.24; O -1.05 -2.32 -1.23; O 1.96 -2.03 -0.50; O 0.05 -0.56 -2.82; O 2.48 0.63 -1.55; O 0.75 -0.15 2.98; O 0.37 -2.68 1.55; Hf -1.97 0.08 -2.46; Al 2.57 1.96 -0.40; Al -0.43 -1.65 2.82; Al 2.34 0.34 2.37; Hf 0.71 -2.74 -2.02; Hf -0.78 1.32 3.16; Al 3.09 -1.03 -1.37; O 1.38 3.28 -0.49"}}}}, "charges_with_no_value": {"0": "In r²SCAN an electron lies in the film, away from the guest, in most or all of the cells."}, "doubts": ["Some of these results are doubtful; see the notes after them."], "notes_on_the_results": {"doubts": ["At charge +1 in cell 1, the film ends 0.12 eV lower in r²SCAN once the guest is taken out again, and that gain isn't counted."]}, "run_times": ["the guest's starting places, by geometry alone, 2 runs: 8 s each on 4 vCPUs (AMD EPYC 9755).", "relaxations with a learned potential, and not DFT, 8 runs (113 atoms): 7 to 30 s each on one shared H100.", "relaxations at each charge, in r²SCAN at the searches' cutoff, in our DFT code, 2 runs (113 atoms): 36 to 39 s each on one H100.", "single points in r²SCAN, then r²SCAN+rVV10, then PBEsol, with the search for lower states, in our DFT code, 4 runs (112 to 113 atoms): 82 to 152 s each on 8 vCPUs (AMD EPYC, AMD EPYC 9755).", "single points in HSE06, then DD-PBE0, with the search for lower states, in our DFT code, 2 runs (112 atoms): 20 to 22 s each on one H200.", "relaxations at each charge, in r²SCAN at the searches' cutoff, in our DFT code, 2 runs: 1 to 3 s each on 4 vCPUs (AMD EPYC 9755).", "single points in HSE06, then DD-PBE0, with the search for lower states, in our DFT code, 2 runs (113 atoms): 16 to 17 s each on one H100.", "relaxations of the film with the guest taken out, in r²SCAN at the searches' cutoff, in our DFT code, 2 runs (112 atoms): 59 to 64 s each on 4 vCPUs (AMD EPYC 9755).", "single points in r²SCAN, with the search for lower states, in our DFT code, 2 runs (112 atoms): 87 to 106 s each on 8 vCPUs (AMD EPYC 9755).", "the free atom in r²SCAN, in our DFT code (1 atoms): 30 s on 8 vCPUs (AMD EPYC).", "the free atom in r²SCAN+rVV10, in our DFT code (1 atoms): 37 s on 8 vCPUs (AMD EPYC).", "the free atom in PBEsol, in our DFT code (1 atoms): 22 s on 8 vCPUs (AMD EPYC).", "the free atom in HSE06, in our DFT code (1 atoms): 32 s on 8 vCPUs (AMD EPYC).", "the free atom in DD-PBE0, in our DFT code (1 atoms): 47 s on 8 vCPUs (AMD EPYC).", "the guest's own crystal, relaxed in r²SCAN, in our DFT code (1 atoms): 26 s on 8 vCPUs (AMD EPYC).", "the guest's own crystal, relaxed in r²SCAN+rVV10, in our DFT code (1 atoms): 19 s on 8 vCPUs (AMD EPYC).", "the guest's own crystal, relaxed in PBEsol, in our DFT code (1 atoms): 12 s on 8 vCPUs (AMD EPYC)."]}